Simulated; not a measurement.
{"formula": "CsKB8O12F2", "space_group": "P321", "property": "Bader charges", "method": {"name": "r²SCAN, with Bader's analysis of the density", "program": "our DFT code", "known_error": "In our tests on over 100 crystals, our DFT code's and VASP's mean charges of an element differed by 0.01 e in the median, and by about 0.3 e at most, in perchlorates, where our DFT code's match a calculation with all the electrons."}, "notes": ["A Bader charge is not an oxidation state: in a salt it's usually smaller, and in an alloy it also counts how the atoms share the space.", "Our own script averages the atoms' charges, and gives any maximum of the density on a bond between two like atoms of a non-metal or metalloid to those atoms.", "The remaining notes are on the crystal's structure and ground state.", "The gap in r²SCAN is typically 20 to 30% too narrow, by our tests."], "values": {"mean_charges_e": {"Cs": 0.93, "K": 0.91, "B": 2.44, "O": -1.64, "F": -0.87}, "mean_basin_volumes_Å3": {"Cs": 37.6, "K": 19.3, "B": 1.4, "O": 15.5, "F": 17.3}}, "structure": {"cell": {"a": 6.619, "c": 7.608}, "sites": [["Cs", "1a", 0, 0, 0], ["K", "1b", 0, 0, 0.5], ["B", "2d", "1/3", "2/3", 0.237], ["B", "6g", 0.0976, 0.5964, 0.7024], ["O", "6g", 0.1255, 0.67, 0.2956], ["O", "6g", 0.168, 0.4325, 0.7001], ["F", "2d", "1/3", "2/3", 0.0488]], "relaxed_in": "r²SCAN", "starting_structure": "a calculated one from the Open Quantum Materials Database"}, "ground_state": {"method": "r²SCAN", "program": "our DFT code", "energy_above_hull_meV_per_atom": 0, "magnetic_order": "none"}, "run_times": {"this_property": ["Our DFT code, r²SCAN single point with Bader charges (24 atoms, 144 k-points): 48 s on 4 vCPUs (Intel Xeon)."]}}